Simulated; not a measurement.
{"formula": "Ba2Ca2Rh", "space_group": "C2/m", "property": "magnetic moments under pressure", "method": {"name": "r²SCAN+rVV10, from cells of slightly less and more volume with the shape and atoms relaxed, at 0 K", "program": "dft", "known_error": "In our tests of r²SCAN on three strongly magnetic metals, the net moment's fall with pressure was within 12% of the measured one in two of them, but three times too small in YFe₂, and in 29 crystals whose d ln m/d ln V was 1 or more, another meta-GGA found no magnetic order in half, and typically differed by a factor of two in the rest."}, "notes": ["Its molecules, chains or layers are only weakly bound to one another, so the modulus, and any slope per GPa, is rough."], "caution": "The crystal's structure or ground state is in some doubt; see the notes after the results.", "structure": {"cell": {"a": 27.108, "b": 4.44, "c": 7.032, "beta": 94.01}, "sites": [["Ba", "4i", 0.0531, 0, 0.2787], ["Ba", "4i", 0.3161, 0, 0.5581], ["Ca", "4i", 0.1887, 0, -0.0684], ["Ca", "4i", 0.4206, 0, 0.2221], ["Rh", "4i", 0.1237, 0, 0.6034]], "relaxed_in": "r²SCAN+rVV10", "starting_structure": "a calculated one from the Alexandria database"}, "values": {"log_moment_slope_with_log_volume": 0.44, "hydrostatic_bulk_modulus_GPa": 13.7}, "ground_state": {"method": "r²SCAN+rVV10", "program": "dft", "energy_above_hull_meV_per_atom": 44, "magnetic_order": "ferromagnetic", "kind_of_order_is_decided_in_this_method": false}, "notes_on_the_results": {"notes": ["With 2% less and more volume (steps of 0.02 in ln V), and the shape and atoms relaxed, in the same magnetic order, the pressure changes by +0.28 and −0.27 GPa, which is a bulk modulus of 13.7 GPa. Each 1% of volume changes a by 0.54%, b by 0.13% and c by 0.36%, and the angles too.", "The integral of the spin density's size, which is 0.23 μB per atom, changes by −1.16% when squeezed and by +0.60% when stretched, so d ln m/d ln V is 0.44. The net moment changes by −0.003 and +0.002 μB per formula unit.", "The remaining notes are on the crystal's structure and ground state.", "The crystal's relaxation moved far from the starting structure.", "The magnetic order is undecided, since no order with opposed spins was tried. DFT often gives a metal weak moments that the real one lacks, so this one's may not be real."]}, "run_times": {"this_property": ["r²SCAN+rVV10 relaxation in a fixed cell, 9 runs (10 atoms, 288 k-points, spin-polarised): from 89 s (2 steps) to 6.6 min (4 steps) on 16 vCPUs, summing to 34 min."]}}